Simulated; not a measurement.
{"formula": "BaScCr2O8", "space_group": "P-3m1", "property": "magnetic ground state among collinear orders", "method": {"name": "r²SCAN+U (U = 1 eV on Cr)", "program": "dft", "known_error": "On oxides and halides with a U in our tests, it told rightly whether a magnet has a net moment or is an antiferromagnet in 158 of 184, missed measured ordered moments by 0.3 μB on average, and gave an order to 10 of 11 that really have none. Its competing phases and elements may have used any of our builds. Put on one zero, their energies agreed within 0.13 meV per atom in nine of ten, but about one magnetic run in fifty ended in another state."}, "notes": ["The moments are spins alone, and a site's is that within a sphere whose radius is about 0.4 of its atom's shortest bond.", "The polarisation is averaged over about 0.1 eV."], "caution": "Some of these results are doubtful; see the notes after them.", "structure": {"cell": {"a": 5.515, "c": 7.306}, "sites": [["Ba", "1a", 0, 0, 0], ["Sc", "1b", 0, 0, 0.5], ["Cr", "2d", "1/3", "2/3", 0.2452], ["O", "2d", "1/3", "2/3", 0.0222], ["O", "6i", 0.1674, 0.8326, 0.3179]], "relaxed_in": "r²SCAN+U (U = 1 eV on Cr)", "starting_structure": "a calculated one from the Alexandria database"}, "values": {"magnetic_order": "ferromagnetic", "kind_of_order_is_decided_in_this_method": false, "net_moment_μB_per_formula_unit": 1.0, "magnetisation_T": 0.061, "site_moments_μB": {"Cr": 0.43}, "spin_polarisation_at_fermi_level_percent": 100, "whole_band_gap_of_the_insulating_spin_eV": 3.14, "list_of_orders": [{"order": "parallel spins", "energy_meV_per_magnetic_atom": 0}, {"order": "spins opposed in all of the Cr–Cr pairs at 4.79 Å and none at 4.90 Å", "energy_meV_per_magnetic_atom": 3.2}, {"order": "spins opposed in none of the Cr–Cr pairs at 4.79 Å and all at 4.90 Å", "energy_meV_per_magnetic_atom": 13.4}, {"order": "spins opposed in all of the Cr–Cr pairs at 4.79 Å and all at 4.90 Å", "energy_meV_per_magnetic_atom": 16.4}]}, "ground_state": {"method": "r²SCAN+U", "program": "dft", "energy_above_hull_meV_per_atom": 70}, "notes_on_the_results": {"notes": ["By their coarse meshes of k-points, the list's energies can be several meV off.", "The magnetic order is undecided, since the lowest states are too close to rank with confidence. One of them has opposed spins and no net moment, and the values are for another.", "This is the lowest state found from 15 collinear starts. The list's distances and energies, per Cr, are from rougher runs with fewer k-points, on the structure relaxed from parallel spins. With the two compared states relaxed and with the full k-points, the best other state lies 2.7 meV per Cr higher. The list leaves out further states, from +18.4 up.", "In its magnetic order, a distortion shifts atoms by up to 0.04 Å, which is averaged out in the structure that is given.", "The electrons with a U may settle in several states, and this is the lowest that a search found in this cell.", "The ground state's Fermi level lies about 0.3 eV above a gap of about 2.1 eV, with 1 electron between them for every 12 atoms. It is a half-metal, with its gap in the minority spin.", "The crystal comes out as a metal with its U, which suits insulators: a U favours moments, and an order of charges or orbitals that would open a gap can be missed."]}}